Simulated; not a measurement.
{"series": "On chlorides, heavier halides and chlorinated surfaces, a metal atom takes 1 H in exchange for the surface's halide", "what_changes": "the surface", "about": "These values are gathered from the members' own records, and the series may have further members that aren't given here. A pair of members is compared in the methods that have both. The methods disagree on it if two put it in opposite orders, each by more than any stated margin, and it's otherwise too close to tell if one is within that margin. Signs are counted likewise. A percentage is null where the mean size is within the margin. Agreement between methods doesn't show that they're right.", "quantities": [{"quantity": "the energy to take up the last ligand from its acid, in eV"}, {"quantity": "the energy for the atom to leave with its ligands, in eV"}, {"quantity": "the energy of the whole removal from this site, in eV"}, {"quantity": "the energy of the whole removal from the bulk crystal, in eV", "methods_and_checks": ["A model of a step in thermal atomic layer etching. Materials and reagents are varied systematically, so this pair needn't be a known or workable etch. Each value is the energy of its equation's right side less the left, so a large positive one is a very unfavourable step. What isn't in square brackets is a gas. Each gas is the one written molecule, though some would condense or form dimers, as those of Al and Ga do strongly. Plane-wave PAW DFT, with no zero-point terms. Learned potentials proposed the structures, r²SCAN+rVV10 converged them, and any other method is a single point on those. RPBE has no dispersion term, so can put a state that dispersion binds, as it does a large adsorbed molecule, far too high. This sort missed our check against the temperatures at which chlorosilanes and TiCl₄ begin to etch fluoride powders, which tests only an order. Over 17 cases, the energy of an atom's whole removal from one flat face in r²SCAN+rVV10 put 28 of 38 like pairs (74%) in the measured order, where the mark was 75% and chance gives 50%. Those cases rest on seven slabs, and no other ligand or sort of surface was tested. With two or more ligands on the atom, one search alone can miss a far lower form. "], "members": [{"member": "CoCl₂(10-14)", "note": "[Co's share of the crystal] + H₂ → CoHCl + HCl. It doesn't depend on the face. Its own record lists a doubt.", "r²SCAN+rVV10": 4.02, "HSE06-D3(BJ)": 3.93, "rev-vdW-DF2": 3.59, "RPBE": 2.36, "ωB97M-V": 3.95}, {"member": "CoCl₂(10-14) with one added CoCl₂ unit", "note": "[Co's share of the crystal] + H₂ → CoHCl + HCl. It doesn't depend on the face. Its own record lists a doubt.", "r²SCAN+rVV10": 4.02, "HSE06-D3(BJ)": 3.93, "rev-vdW-DF2": 3.59, "RPBE": 2.36, "ωB97M-V": 3.95}, {"member": "CuCl(110)", "note": "[Cu's share of the crystal] + H₂ → CuH + HCl. It doesn't depend on the face. Its own record lists a doubt.", "r²SCAN+rVV10": 3.69, "HSE06-D3(BJ)": 3.6, "rev-vdW-DF2": 3.11, "RPBE": 2.21, "ωB97M-V": 3.4}, {"member": "CuCl₂(001)", "note": "[Cu's share of the crystal] + H₂ → CuHCl + HCl. It doesn't depend on the face.", "r²SCAN+rVV10": 3.28, "HSE06-D3(BJ)": 3.22, "rev-vdW-DF2": 2.78, "RPBE": 1.67}, {"member": "FeCl₂(10-14)", "note": "[Fe's share of the crystal] + H₂ → FeHCl + HCl. It doesn't depend on the face. Its own record lists a doubt.", "r²SCAN+rVV10": 3.93, "HSE06-D3(BJ)": 3.86, "rev-vdW-DF2": 3.62, "RPBE": 2.34}, {"member": "LaCl₃(10-10)", "note": "[La's share of the crystal] + H₂ → LaHCl₂ + HCl. It doesn't depend on the face.", "r²SCAN+rVV10": 5.99, "HSE06-D3(BJ)": 6.03, "rev-vdW-DF2": 5.61, "RPBE": 3.83, "ωB97M-V": 6.18}, {"member": "MgCl₂(10-14)", "note": "[Mg's share of the crystal] + H₂ → MgHCl + HCl. It doesn't depend on the face.", "r²SCAN+rVV10": 4.59, "HSE06-D3(BJ)": 4.56, "rev-vdW-DF2": 4.16, "RPBE": 3.25, "ωB97M-V": 4.47}, {"member": "MnCl₂(10-14)", "note": "[Mn's share of the crystal] + H₂ → MnHCl + HCl. It doesn't depend on the face.", "r²SCAN+rVV10": 4.04, "HSE06-D3(BJ)": 4.05, "rev-vdW-DF2": 3.62, "RPBE": 2.51, "ωB97M-V": 4.1}, {"member": "NiCl₂(10-14)", "note": "[Ni's share of the crystal] + H₂ → NiHCl + HCl. It doesn't depend on the face.", "r²SCAN+rVV10": 4.18, "HSE06-D3(BJ)": 4.0, "rev-vdW-DF2": 3.66, "RPBE": 2.39, "ωB97M-V": 4.03}, {"member": "NiCl₂(10-14) with one added NiCl₂ unit", "note": "[Ni's share of the crystal] + H₂ → NiHCl + HCl. It doesn't depend on the face.", "r²SCAN+rVV10": 4.18, "HSE06-D3(BJ)": 4.0, "rev-vdW-DF2": 3.66, "RPBE": 2.39, "ωB97M-V": 4.03}, {"member": "α-PdCl₂(110)", "note": "[Pd's share of the crystal] + H₂ → PdHCl + HCl. It doesn't depend on the face.", "r²SCAN+rVV10": 3.14, "HSE06-D3(BJ)": 2.98, "rev-vdW-DF2": 2.79, "RPBE": 1.49}], "agreement": {"margin": 0.03, "all methods but RPBE": {"on_each_member's_sign": {"agree": 11, "disagree": 0}, "on_each_pair's_order": {"agree": 45, "disagree": 2, "too_close_to_tell": 8}}, "all methods": {"on_each_member's_sign": {"agree": 11, "disagree": 0}, "on_each_pair's_order": {"agree": 41, "disagree": 2, "too_close_to_tell": 12}}, "HSE06-D3(BJ) against r²SCAN+rVV10": {"on_each_member's_sign": {"agree": 11, "disagree": 0}, "on_each_pair's_order": {"agree": 49, "disagree": 2, "too_close_to_tell": 4}, "mean_difference": -0.0818, "mean_absolute_difference_as_percent_of_the_mean_size": 2.2, "mean_absolute_difference_in_changes_between_members_as_percent_of_their_mean_size": 10.8}, "rev-vdW-DF2 against r²SCAN+rVV10": {"on_each_member's_sign": {"agree": 11, "disagree": 0}, "on_each_pair's_order": {"agree": 47, "disagree": 0, "too_close_to_tell": 8}, "mean_difference": -0.443, "mean_absolute_difference_as_percent_of_the_mean_size": 10.8, "mean_absolute_difference_in_changes_between_members_as_percent_of_their_mean_size": 12.2}, "ωB97M-V against r²SCAN+rVV10": {"on_each_member's_sign": {"agree": 8, "disagree": 0}, "on_each_pair's_order": {"agree": 22, "disagree": 2, "too_close_to_tell": 4}, "mean_difference": -0.075, "mean_absolute_difference_as_percent_of_the_mean_size": 3.2, "mean_absolute_difference_in_changes_between_members_as_percent_of_their_mean_size": 24.0}, "RPBE against r²SCAN+rVV10": {"on_each_member's_sign": {"agree": 11, "disagree": 0}, "on_each_pair's_order": {"agree": 43, "disagree": 2, "too_close_to_tell": 10}, "mean_difference": -1.66, "mean_absolute_difference_as_percent_of_the_mean_size": 40.5, "mean_absolute_difference_in_changes_between_members_as_percent_of_their_mean_size": 29.4}}}]}